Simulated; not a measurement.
{"formula": "TlTaTeO6", "space_group": "P312", "property": "orbital make-up of the electronic states", "method": {"name": "r²SCAN, with Löwdin's projections of the states", "program": "our DFT code", "known_error": "In our tests on 61 crystals, our DFT code and VASP agreed within 0.05 eV on a centre and 1 point on a share nine times in ten, but another choice of orbitals often changes a share by 10 to 60% of itself, and typically moves a centre by 0.1 eV, or by 0.3 for an early metal's d and 0.7 for a metal's p."}, "notes": ["Our DFT code projects the states on free atoms' orbitals, made orthogonal by Löwdin's method, and our own script averages over energy, so counts and shares are approximate.", "A shell's centre is the mean energy of the middle 80% of its filled states, over all its element's atoms, and its marks are the means around their 10% and 90% points. Its count includes its share of the bonds, so a formally empty shell has one too.", "What a shell has below the lowest energy that is counted, as in the 2s bands of N, O and F, is left out, so its count can be short.", "Energies are from the valence-band top, and states are counted down to −12 eV, or −17 for Tl 6s and Te 5s. A shell may have gaps between its marks, so its centre is a mean and needn't be a level. Weight in a distant band can pull a mark far out, and the centre too.", "The shares of the highest filled and the lowest empty state are means over any states that are degenerate with them. Those within 0.3 eV can differ, since a flatter band nearby can outweigh that state.", "The rest of the states lies in shells that aren't named, such as most elements' outer s, or in no orbital, as between the atoms. Most metals' empty p shells aren't projected on, so their neighbours' counts and shares take in part of that weight.", "These states are calculated without spin–orbit coupling, which would split Ta 5d, Te 5p and Tl 6p.", "The remaining notes are on the crystal's structure and ground state.", "The gap in r²SCAN is typically 20 to 30% too narrow, by our tests."], "structure": {"cell": {"a": 5.312, "c": 6.165}, "sites": [["Tl", "1a", 0, 0, 0], ["Ta", "1d", "1/3", "2/3", 0.5], ["Te", "1f", "2/3", "1/3", 0.5], ["O", "6l", 0.3973, 0.0086, 0.6773]], "relaxed_in": "r²SCAN", "starting_structure": "a calculated one from the Alexandria database"}, "values": {"filled_shells": {"Tl 6s": {"electrons_per_atom": 1.9, "centre_eV": -2.27, "lower_mark_eV": -4.9, "upper_mark_eV": -0.5}, "Tl 6p": {"electrons_per_atom": 0.4, "centre_eV": -3.13, "lower_mark_eV": -5.5, "upper_mark_eV": -1.6}, "Ta 5d": {"electrons_per_atom": 2.3, "centre_eV": -4.34, "lower_mark_eV": -6.4, "upper_mark_eV": -2.3}, "Te 5s": {"electrons_per_atom": 0.7, "centre_eV": -9.96, "lower_mark_eV": -10.2, "upper_mark_eV": -8.4}, "Te 5p": {"electrons_per_atom": 1.2, "centre_eV": -6.09, "lower_mark_eV": -6.5, "upper_mark_eV": -4.2}, "O 2p": {"electrons_per_atom": 4.9, "centre_eV": -3.12, "lower_mark_eV": -6.1, "upper_mark_eV": -1.5}}, "shares_within_0.3_eV_of_the_valence_band_top_percent": {"O 2p": 60, "Tl 6s": 36, "the rest": 3}, "shares_within_0.3_eV_of_the_conduction_band_bottom_percent": {"Ta 5d": 38, "O 2p": 25, "Te 5s": 22, "Tl 6p": 2, "Tl 6s": 1, "the rest": 11}, "shares_of_the_highest_filled_state_percent": {"O 2p": 62, "Tl 6s": 35, "the rest": 3}, "shares_of_the_lowest_empty_state_percent": {"Ta 5d": 36, "Te 5s": 23, "O 2p": 22, "Tl 6p": 5, "the rest": 14}}, "ground_state": {"method": "r²SCAN", "program": "our DFT code", "energy_above_hull_meV_per_atom": 87, "magnetic_order": "none"}, "notes_on_the_results": {"notes": ["The remaining notes are on the crystal's structure and ground state.", "The crystal lies 87 meV per atom above another structure of this formula, one built by analogy with a form of TlTaWO₆, in space group Ima2."]}, "run_times": {"this_property": ["Our DFT code, r²SCAN single point with density of states (9 atoms, 144 k-points, 1,296-point k-mesh for the density of states): 11 s on 16 vCPUs (AMD EPYC)."]}}